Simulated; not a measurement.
{"formula": "LiGdP4O12", "space_group": "C2/c", "property": "lattice thermal conductivity", "of": {"temperature_K": 600}, "method": {"name": "the phonons' Boltzmann equation with three-phonon, four-phonon and isotope scattering but none by spins, and wave-like tunnelling between branches, on forces from r²SCAN", "program": "The DFT code, phono3py 4.13 and FourPhonon 1.3, with our own scripts for the force constants", "known_error": "In our test of r²SCAN near 300 K on 44 crystals that are bonded in three dimensions, it lay typically 13% above single crystals' measured values and 50% above polycrystals', and one in ten was off by a factor of 2. None of those was a metal or a magnet, or held hydrogen."}, "notes": ["The crystal is taken as perfectly ordered, and any mixing of its elements on one kind of site, as in a solid solution, would usually lower the conductivity, and greatly if their masses differ widely.", "The conductivity is a mean over directions, for the perfect lattice as it is at 0 K, whether or not that survives to this temperature.", "The force constants were fitted to the forces in 70 randomly displaced supercells, with Born charges found by perturbation theory with PBEsol, on the crystal as relaxed in that.", "The forces are those of the ferromagnetic state that was calculated, at 0 K. Heat that the spins carry is left out, and so is their scattering of phonons. That scattering would lower the lattice's part, above all where the spins are disordered. In our test at 300 K, MnF₂, MnO and MnTe, and NiO and Fe₂O₃ with a U, came out at 0.7 to 1.4 times their measured conductivities, but Cr₂O₃ at 3.4 times.", "The strongest bonds set the cubic forces' share, which says little of a loosely held atom.", "The carriers' medians are weighted by the heat that each mode carries, and that of the free path needn't be the product of the other two. These medians follow whichever modes still carry the heat, so more scattering can raise them.", "Branches are counted from the lowest at each wavevector.", "The phonons' mesh has 150 wavevectors, and a listed mode's share of the heat is that of all its equivalent wavevectors together. The modes nearest Γ also stand for the longer waves that the mesh misses, so their shares, and those of the lowest frequencies, depend on the mesh. The four-phonon rates are sampled at random, so the lifetime and share of a mode that is scattered mostly that way can be far off.", "Tunnelling between branches is in the conductivity, and is left out of the shares of the heat and of the medians.", "An element's sites are numbered in the order in which the structure lists them.", "The heat capacity and the diffusivity too are the vibrations' alone.", "Wavevectors q are in the reciprocal axes of the conventional cell.", "The remaining notes are on the crystal's structure and ground state.", "The gap in r²SCAN is typically 20 to 30% too narrow, by our tests.", "r²SCAN can choose the wrong magnetic order, or give one to a crystal that really has none."], "caution": "The crystal's structure or ground state is in some doubt; see the notes after the results.", "structure": {"cell": {"a": 16.359, "b": 7.04, "c": 9.668, "beta": 126.28}, "sites": [["Li", "4e", 0, 0.2048, 0.25], ["Gd", "4e", 0, 0.7018, 0.25], ["P", "8f", 0.1377, 0.0549, 0.614], ["P", "8f", 0.1471, 0.3464, 0.1973], ["O", "8f", 0.0649, 0.0049, 0.4277], ["O", "8f", 0.0716, 0.41, 0.2269], ["O", "8f", 0.1136, 0.2187, 0.6815], ["O", "8f", 0.1289, 0.3846, 0.03], ["O", "8f", 0.1579, 0.1219, 0.233], ["O", "8f", 0.2445, 0.082, 0.6456]], "relaxed_in": "r²SCAN", "starting_structure": "a calculated one from the Materials Project"}, "values": {"conductivity_W_per_m_K": 1.7, "conductivity_by_axis_W_per_m_K": {"a": 1.8, "b": 1.7, "c": 1.6}, "principal_conductivities_W_per_m_K": [1.5, 1.7, 1.9], "isotopically_pure_conductivity_W_per_m_K": 1.7, "conductivity_in_100_nm_grains_W_per_m_K": 1.5, "conductivity_by_axis_within_one_100_nm_grain_W_per_m_K": {"a": 1.6, "b": 1.6, "c": 1.3}, "frequency_below_which_heat_is_carried_in_100_nm_grains_cm-1": {"50%": 62, "90%": 574}, "percent_of_heat_by_the_lowest_three_branches_in_100_nm_grains": 63, "lattice_thermal_diffusivity_mm2_per_s": 0.61, "isochoric_heat_capacity_MJ_per_m3_K": 2.81, "heat_carriers": {"median_free_path_nm": 10, "median_speed_km_per_s": 2.9, "median_lifetime_ps": 3.4, "percent_of_heat_capacity_that_carries_half_the_heat": 0.58}, "frequency_below_which_heat_is_carried_cm-1": {"50%": 56, "90%": 523}, "percent_of_heat_by_frequency_cm-1": {"0 to 100": 76, "100 to 200": 8, "200 to 300": 1, "300 to 400": 2, "400 to 500": 2, "500 to 600": 2, "600 to 700": 0, "700 to 800": 1, "800 to 900": 0, "900 to 1000": 2, "over 1000": 5}, "percent_of_heat_by_branch": {"1": 23, "2": 26, "3": 19, "4": 4, "5": 2, "6": 1, "7 to 108": 25}, "modes_that_carry_the_most_heat": [{"branch": 2, "at": "q = (1/15, 0, −1/5)", "equivalent_wavevectors": 2, "frequency_cm-1": 23, "speed_km_per_s": 3.1, "lifetime_ps": 31, "percent_of_heat": 4.8}, {"branch": 1, "at": "q = (2/5, 0, −1/5)", "equivalent_wavevectors": 2, "frequency_cm-1": 25, "speed_km_per_s": 2.9, "lifetime_ps": 25, "percent_of_heat": 3.8}, {"branch": 3, "at": "q = (1/3, 0, 0)", "equivalent_wavevectors": 2, "frequency_cm-1": 51, "speed_km_per_s": 5.5, "lifetime_ps": 5.7, "percent_of_heat": 3.1}, {"branch": 3, "at": "q = (1/15, 0, −1/5)", "equivalent_wavevectors": 2, "frequency_cm-1": 40, "speed_km_per_s": 5.1, "lifetime_ps": 6.7, "percent_of_heat": 2.9}, {"branch": 3, "at": "q = (0, 1/5, 0)", "equivalent_wavevectors": 2, "frequency_cm-1": 57, "speed_km_per_s": 5.5, "lifetime_ps": 3.9, "percent_of_heat": 2.8}, {"branch": 2, "at": "q = (1/15, 1/5, −1/5)", "equivalent_wavevectors": 4, "frequency_cm-1": 43, "speed_km_per_s": 3.8, "lifetime_ps": 4.9, "percent_of_heat": 2.5}, {"branch": 2, "at": "q = (1/3, 0, 0)", "equivalent_wavevectors": 2, "frequency_cm-1": 28, "speed_km_per_s": 3.2, "lifetime_ps": 13, "percent_of_heat": 2.4}, {"branch": 1, "at": "q = (1/3, 0, 0)", "equivalent_wavevectors": 2, "frequency_cm-1": 26, "speed_km_per_s": 3.2, "lifetime_ps": 11, "percent_of_heat": 2.1}], "heat_capacity_weighted_anharmonic_linewidth_percent_of_frequency": 3.9, "that_linewidth_without_four_phonon_scattering_percent": 2.5, "cubic_forces_at_classical_thermal_displacements_percent_of_harmonic": 18, "four_phonon_percent_of_heat_carrying_phonons_scattering": 26, "tunnelling_percent_of_conductivity": 32}, "ground_state": {"method": "r²SCAN", "program": "dft", "energy_above_hull_meV_per_atom": 0, "magnetic_order": "ferromagnetic", "kind_of_order_is_decided_in_this_method": false}, "notes_on_the_results": {"notes": ["The direction of the lowest principal value lies 5° from c.", "The conductivity would be 30% higher without four-phonon scattering, and unchanged in the relaxation-time approximation.", "Our own correction for the longest sound waves, which phono3py's mesh samples poorly, gives 12% of the conductivity.", "The grains' walls are taken to scatter every phonon. The conductivity in grains includes 0.55 W/(m K) of tunnelling, which was calculated again with the walls' scattering added to the modes' widths. The values by axis within one grain include tunnelling.", "Tunnelling isn't calculated again for the mean values without four-phonon scattering and with one isotope of each element, but is held at 0.55 W/(m K).", "By the fitted force constants, the lowest optical mode at Γ is 70 cm⁻¹, with 60% of its kinetic energy on Gd, 26% on O and 13% on P; and the lowest mode of the waves that double the cell, at q = (0, 0, 1/2), is 51 cm⁻¹, moving the atoms mostly along b, with 43% of its kinetic energy on O (10% on O6), 31% on Gd and 25% on P (14% on P2 and 11% on P1). A mode can be low because its atoms are heavy, so these shares needn't show which atom is held most loosely.", "A separate calculation of its harmonic spectrum, by frozen waves, found no imaginary mode at its own wavevectors.", "The remaining notes are on the crystal's structure and ground state.", "The magnetic order is undecided, since the lowest states are too close to rank with confidence."]}, "run_times": {"this_property": ["Drawing of randomly displaced supercells: 8 s on 4 vCPUs (Intel Xeon).", "r²SCAN single point, 74 runs (spin-polarised): from 17 s (144 atoms, 1 k-point) to 74 s (180 atoms, 4 k-points) on 16 vCPUs (AMD EPYC), summing to 47 min.", "PBEsol single point (36 atoms, 24 k-points, spin-polarised): 22 s on 4 vCPUs (AMD EPYC).", "PBEsol single point (36 atoms, 96 k-points, spin-polarised): 22 s on 16 vCPUs (AMD EPYC).", "PBEsol relaxation (36 atoms, 24 k-points, spin-polarised, 7 steps): 16 s on 16 vCPUs (AMD EPYC).", "PBEsol single point with band energies, 2 runs (36 atoms, 96 k-points, spin-polarised): 35 s (bands at 21 k-points) and 67 s (bands at 78 k-points) on 16 vCPUs (AMD EPYC).", "PBEsol DFPT permittivity and Born charges with their ground state (36 atoms, 24 k-points, further k-points of its own for the field's response, spin-polarised): 56 s on 16 vCPUs (AMD EPYC).", "phono3py and FourPhonon, phonon Boltzmann transport with three-phonon scattering and randomly sampled four-phonon processes, after a fit of force constants to given forces (36 atoms, 150 three-phonon q-points): 18 min on 16 vCPUs (AMD EPYC).", "Together these used 18 vCPU-hours."]}}